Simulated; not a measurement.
{"formula": "SrLaMo2O8", "space_group": "I-4", "property": "Bader charges", "method": {"name": "r²SCAN+U (U = 2.7 eV on Mo), with Bader's analysis of the density", "program": "our DFT code", "known_error": "In our tests on over 100 crystals, our DFT code's and VASP's mean charges of an element differed by 0.01 e in the median, and by about 0.3 e at most, in perchlorates, where our DFT code's match a calculation with all the electrons."}, "notes": ["Sites are numbered by element in the order of the structure's list, and are given only where an element's atoms differ by 0.05 e or more.", "A Bader charge is not an oxidation state: in a salt it's usually smaller, and in an alloy it also counts how the atoms share the space.", "Our own script averages the atoms' charges, and gives any maximum of the density on a bond between two like atoms of a non-metal or metalloid to those atoms.", "The remaining notes are on the crystal's structure and ground state.", "The gap in r²SCAN+U may be too narrow, but a U on Mo or W can also open a gap in a crystal that is really a metal.", "r²SCAN+U can choose the wrong magnetic order, or give one to a crystal that really has none.", "A U can give moments to a compound with one d electron that really has none, as it does the metal SrVO₃, and VO₂, whose ions really pair."], "values": {"mean_charges_e": {"Sr": 1.68, "La": 2.26, "Mo": 2.66, "O": -1.16}, "charges_of_unlike_sites_e": {"Mo1": 2.8, "Mo2": 2.53, "O1": -1.12, "O2": -1.2}, "mean_basin_volumes_Å3": {"Sr": 16.2, "La": 17.8, "Mo": 10.6, "O": 14.7}}, "structure": {"cell": {"a": 5.398, "c": 11.857}, "sites": [["Sr", "2a", 0, 0, 0], ["La", "2c", 0, 0.5, 0.25], ["Mo", "2b", 0, 0, 0.5], ["Mo", "2d", 0, 0.5, 0.75], ["O", "8g", 0.1452, 0.2345, 0.4184], ["O", "8g", 0.1585, 0.7513, 0.8269]], "relaxed_in": "r²SCAN+U (U = 2.7 eV on Mo)", "starting_structure": "a calculated one from the Alexandria database"}, "ground_state": {"method": "r²SCAN+U", "program": "our DFT code", "energy_above_hull_meV_per_atom": 30, "magnetic_order": "antiferromagnetic"}, "run_times": {"this_property": ["Our DFT code, r²SCAN+U single point with Bader charges (24 atoms, 128 k-points, spin-polarised): 67 s on 16 vCPUs (AMD EPYC)."]}}